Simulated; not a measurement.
{"formula": "Na3LaAc2Te6", "space_group": "C2/m", "property": "band gap", "method": {"name": "HSE06, without phonons or spin–orbit coupling, but for the values that name the coupling", "program": "dft", "known_error": "In our tests on 150 semiconductors to which it gave 1 to 4 eV, HSE06 missed the measured gap by 0.3 eV on average, and was up to about 1 eV too narrow in ionic ones."}, "notes": ["HSE06's band edges were sought on its k-mesh, at points where the ground state's bands lie at or near their edges, and where its own levels pointed to a narrower gap. So a place that symmetry doesn't fix is usually taken from those bands, and is only rough.", "The change that spin–orbit coupling makes to the gap is from HSE06 made self-consistent with it.", "In our tests on 16 gaps under 4 eV, HSE06 with the coupling was 0.2 eV narrower than measured on average, and it can be 1 eV narrower in an ionic crystal.", "Coordinates of k are in the reciprocal axes of the conventional cell."], "structure": {"cell": {"a": 20.124, "b": 4.707, "c": 9.2, "beta": 101.36}, "sites": [["Na", "2a", 0, 0, 0], ["Na", "4i", 0.3331, 0, 0.6661], ["La", "2c", 0, 0, 0.5], ["Ac", "4i", 0.3342, 0, 0.1686], ["Te", "4i", 0.1644, 0, 0.5776], ["Te", "4i", 0.1656, 0, 0.0861], ["Te", "4i", 0.4984, 0, 0.7428]], "relaxed_in": "r²SCAN+rVV10", "starting_structure": "a calculated one from the Alexandria database"}, "values": {"band_gap_eV": 2.16, "gap_type": "indirect", "valence_top_at": "Γ", "conduction_bottom_at": "zone-boundary point k = (0.5, 0.5, 0)", "least_direct_gap_eV": 2.3, "least_direct_gap_at": "near k = (0.44, 0, 0.06)", "band_gap_with_spin_orbit_eV": 1.91, "least_direct_gap_with_spin_orbit_eV": 2.07}, "ground_state": {"method": "r²SCAN+rVV10", "program": "dft", "energy_above_hull_meV_per_atom": 2, "band_gap_eV": 1.87, "band_gap_with_spin_orbit_eV": 1.66, "magnetic_order": "none"}, "run_times": {"this_property": ["HSE06 single point with band energies, 2 runs (12 atoms): 21 s (10 k-points, bands at 2 k-points) and 42 s (25 k-points, bands at 8 k-points) on 32 vCPUs (Intel Xeon).", "HSE06+SOC single point with band energies (12 atoms, 10 k-points, bands at 2 k-points): 10 min on 32 vCPUs (Intel Xeon).", "Together these used 6.0 vCPU-hours."]}}